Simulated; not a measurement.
{"formula": "MgCdTe2", "space_group": "Pmc2_1", "property": "barrier to an ion's migration", "of": {"ion": "Mg", "charge": 2, "mechanism": "vacancy", "path": "the easiest that leads in all three directions"}, "method": {"name": "r²SCAN+rVV10 in a supercell, on paths from nudged elastic bands in the learned potential PET-MAD", "program": "The DFT code, with UPET 0.3.1 and ASE 3.30 for the paths", "known_error": "For doubly charged ions in crystals without moments we have compared only four barriers with measurements, which plain r²SCAN missed by 0.1 to 0.3 eV, three of them too low."}, "notes": ["The barrier is the least energy, above the lowest form of one isolated vacancy, at which the hops that were found join into one network in three directions. The energy to make the vacancy, its binding to other defects, and zero-point motion are left out.", "The supercell has 48 atoms and repeats every 10.9 Å, with the crystal's lattice held. The vacancy is made by removing Mg²⁺, against a uniform background charge, so no polaron goes with it.", "The potential's own figures come from structures that the learned potential PET-MAD relaxed and DFT didn't. The potential was trained on r²SCAN, and has no notion of charge.", "The search follows a limited number of forms and hops, and can miss a lower path.", "Fixed settings of the search for hops, unless a run says otherwise: BFGS relaxes the defect's forms to 0.015 eV/Å or for 150 steps, whichever comes first. Each hop is first relaxed halfway along, in up to 5 of the roomiest ways past the atoms in between. Only hops that may bear on a barrier, and a few more, get a band, by one of those ways. Another way gets one only if its middle lies below that band's top, so a lower way can be missed. A band starts with 5 to 9 images between its ends, and has springs of 1 eV/Å² and the improved tangent. FIRE moves it to 0.3 eV/Å or for 25 steps, and then, with its top image climbing and looser limits for the others, to 0.04 eV/Å or for 80 steps. A band that passes a resting place is split there. A top image that hasn't settled is then moved on its own, by BFGS. A hop is given up if its ends relax to other places, if over 0.12 eV/Å is left on its top image, or if an atom jumps over 2.2 Å between images. In a larger cell BFGS relaxes each form and saddle to 0.01 eV/Å or for 110 steps, with a saddle kept from moving along its unstable mode, or along its band if none is found. It counts as lost there if its fastest atom's distance to one of its 4 nearest neighbours changes by over 0.3 Å. Any band still running 120 minutes into the search is stopped, and so is any relaxation at 180 minutes.", "Fixed settings of the denser bands in PET-MAD: up to 12 hops that still have no saddle, and may decide the easiest path or the barrier that was asked for, get such bands from two starts, and keep the lower. Those have 7 to 35 images between their ends, whatever number the run has set, and springs of 5 eV/Å². FIRE moves them whole for up to 250 steps, and only then do their top images climb, by BFGS. They are given up 220 minutes into the search, and in this potential the search's other two limits on time are 180 minutes longer than usual.", "Fixed settings of DFT's correction of a hop: it takes up to 10 quasi-Newton steps, which start from the potential's force constants and move no atom over 0.2 Å. They end once the next is predicted to change the energy by under 0.02 eV, or 0.06 after the last that is allowed, and that change is added. A saddle whose first forces reach 0.15 eV/Å (rms) is also tested by a step off it, if any step is left.", "The values leave out spin–orbit coupling.", "The remaining notes are on the crystal's structure and ground state.", "The gap in r²SCAN+rVV10 is typically 20 to 30% too narrow, by our tests.", "With spin–orbit coupling a gap in r²SCAN+rVV10 is usually too narrow, so it needn't be nearer the real one than the gap without."], "caution": "Some of these results are doubtful; see the notes after them.", "values": {"barrier_in_all_three_directions_by_its_own_sites_alone_eV": 1.98, "hops_calculated_in_DFT": [{"between": "two Mg sites", "length_Å": 6.47, "direction": "in the bc plane", "saddle_above_the_lowest_form_eV": 1.98}, {"between": "two Mg sites", "length_Å": 7.93, "saddle_above_the_lowest_form_eV": 2.09}, {"between": "two Mg sites", "length_Å": 7.91, "direction": "along b", "saddle_above_the_lowest_form_eV": 2.18}], "neighbours_of_the_moving_ion": {"at_the_limiting_saddle": "3 Te at 2.69 to 2.81 Å and 4 Cd at 3.33 to 3.57 Å", "nearest_other_atom_there": "Te at 3.92 Å", "nearest_Te_there_had_they_not_moved": "2.60 to 2.98 Å", "nearest_Te_when_it_is_on_its_lattice_site": "4 at 2.78 Å"}, "by_the_learned_potential_alone": {"barrier_in_all_three_directions_by_its_own_sites_alone_without_size_correction_eV": null, "energies_along_the_limiting_hop_without_size_correction_eV": [0.0, 0.37, 1.08, 1.49, 1.78, 2.05, 1.91, 1.22, 0.61, 0.13, 0.02], "limiting_hop_bows_by_Å": 0.6}}, "structure": {"cell": {"a": 4.588, "b": 7.908, "c": 7.498}, "sites": [["Mg", "2a", 0, 0.1665, 0], ["Cd", "2b", 0.5, 0.3332, 0.4986], ["Te", "2a", 0, 0.1639, 0.6283], ["Te", "2b", 0.5, 0.3293, 0.1211]], "relaxed_in": "r²SCAN+rVV10", "starting_structure": "a calculated one from the Alexandria database"}, "ground_state": {"method": "r²SCAN+rVV10", "program": "dft", "energy_above_hull_meV_per_atom": 4, "magnetic_order": "none"}, "notes_on_the_results": {"notes": ["Only hops between Mg's own sites were tried, and the limiting one is 6.47 Å long, while Cd has like sites 4.57 Å from them. A path by way of those is probably lower, so this needn't be Mg's real barrier. In three zinc-blende alloys, an ion's barrier by such long hops was 1.7 to 2.3 times that by short ones, at a composition where it had most of the sites.", "For the vacancy, DFT's energy is that of a structure which the potential relaxed and DFT didn't, since DFT's forces on it were already small. The path also needs 2 other kinds of hop, with lower saddles, which this calculation left to the potential.", "The barrier isn't corrected for the strain between the defect and its periodic copies, which is often worth 0.1 eV. The potential's correction, from a cell of 288 atoms (21.0 Å), wasn't applied, since its energies shift there against each other by up to 0.49 eV, which is more than strain would explain, so the cell's size may matter more than usual. With the larger cell's energies, the potential's own barrier would go from 2.05 to 1.56 eV. No elastic band was run there, and its forms and saddles were only relaxed again, so one of them may have turned into another. By a sum over point charges, the charge's interaction with its copies makes the barrier too high by about 3.8 eV divided by the static permittivity, which wasn't calculated.", "On the potential's vacancy and saddle, r²SCAN+rVV10 found forces of 0.10 eV/Å (rms). Relaxing the saddle in r²SCAN+rVV10 moved atoms by up to 0.18 Å. That took 1 step for the saddle.", "Of 7 candidate hops, the potential has a finished band for each. With no correction for the cell's size, it has the limiting hop's top at 2.05 eV. The lowest hops that this calculation left to the potential are one of 4.59 Å along a, with its top at 1.02 eV; one of 4.58 Å in the bc plane, at 1.28 eV; one of 6.48 Å, at 1.68 eV.", "The easiest path, which crosses the crystal along a, takes 0.85 eV with a size correction, by a calculation that rests partly on structures which only the potential relaxed.", "The potential's own barrier has no value, since the top of a hop that may decide the barrier changes from 2.05 to 1.55 eV between supercells of 48 and 288 atoms. Taken as they stand, its energies give 2.05 eV in this supercell.", "In the supercell the potential has 1.02 eV for the saddle that limits its own easiest path, and on the same structures, with no atom moved, a second potential, PET-OMat, has 0.86 eV."]}, "run_times": {"this_property": ["The learned potential PET-MAD, relaxations and nudged elastic bands for a vacancy's hops, then single points of the smaller cell in PET-OMat (47 atoms, at least 7 paths, minima and saddles relaxed again with 287 atoms): 7.0 min on 16 vCPUs (AMD EPYC).", "The learned potential PET-MAD, finite-difference Hessian to precondition DFT's steps, 4 runs (47 atoms): 30 to 42 s each on 4 vCPUs (AMD EPYC), summing to 2.5 min.", "r²SCAN+rVV10 single point, 7 runs (47 atoms, 1 k-point, charged cell): 31 to 39 s each on 4 vCPUs (AMD EPYC), summing to 4.0 min.", "Together these used 2.3 vCPU-hours."]}}